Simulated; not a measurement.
{"formula": "Fr3LuF6", "space_group": "I4/m", "property": "electric field gradients and quadrupole couplings", "method": {"name": "r²SCAN", "program": "dft", "known_error": "In our tests on 74 crystals, 83 quadrupole couplings of various elements lay typically 10% from the measured ones, and within 25% four times in five, though small ones can be far off."}, "notes": ["The gradients are for atoms at rest. Vzz is the tensor's principal value of largest size. A coupling is the size of eQVzz/h, for the isotope's tabulated quadrupole moment Q (Stone, IAEA, INDC(NDS)-0833, 2021). A site's number counts its element's sites in the structure's order.", "Spin–orbit coupling is left out, which can move the gradients at and beside Lu. In our tests it moved some heavy elements' by next to nothing, and Bi's in Bi₂Se₃ by over half.", "We haven't compared a gradient at Fr1 and Fr2 with measurement, so the known error doesn't cover it.", "The remaining notes are on the crystal's structure and ground state.", "Rough estimates, from structures that learned potentials relaxed, put some other structures of this formula higher, and DFT didn't calculate them.", "Nearly all the compounds of Fr from which the hull is built are copies of like elements' compounds, so a missing competing phase is likelier than usual.", "r²SCAN puts Lu's filled 4f levels above fluorine's 2p band, so a fluoride's gap can be too narrow in r²SCAN. In our tests two Lu fluorides' gaps lay 1.2 to 1.3 eV under those with Y in place of Lu, against 0.2 to 0.3 in HSE06.", "The gap of a halide in r²SCAN is typically 25 to 35% too narrow, by our tests.", "With spin–orbit coupling a gap in r²SCAN is usually too narrow, so it needn't be nearer the real one than the gap without."], "structure": {"cell": {"a": 6.91, "c": 10.197}, "sites": [["Fr", "2a", 0, 0, 0], ["Fr", "4d", 0, 0.5, 0.25], ["Lu", "2b", 0, 0, 0.5], ["F", "4e", 0, 0, 0.2899], ["F", "8h", 0.2208, 0.3679, 0]], "relaxed_in": "r²SCAN", "starting_structure": "a guess, made by putting other elements into another crystal's structure, with its cell estimated from like compounds, by learned potentials and a fit to DFT's volumes"}, "values": {"sites": {"Fr1": {"Vzz_1e21_V_per_m2": 1.55, "asymmetry": 0.0}, "Fr2": {"Vzz_1e21_V_per_m2": -21.8, "asymmetry": 0.0}, "Lu": {"Vzz_1e21_V_per_m2": 1.76, "asymmetry": 0.0, "Vzz_axis": "along c (towards a neighbouring F)", "isotope": "175Lu", "quadrupole_coupling_size_MHz": 148, "highest_NQR_line_MHz": 31.8}, "F1": {"Vzz_1e21_V_per_m2": 0.66, "asymmetry": 0.0}, "F2": {"Vzz_1e21_V_per_m2": 1.13, "asymmetry": 0.58}}}, "ground_state": {"method": "r²SCAN", "program": "dft", "energy_above_hull_meV_per_atom": 0, "magnetic_order": "none"}, "run_times": {"this_property": ["r²SCAN single point with electric field gradients (10 atoms, 200 k-points): 38 s on 4 vCPUs (Intel Xeon)."]}}